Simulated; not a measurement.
{"formula": "VPS4", "space_group": "C2/m", "property": "magnetic ground state among collinear orders", "method": {"name": "r²SCAN+rVV10", "program": "dft", "known_error": "On insulators without a U in our tests, it told rightly whether a magnet has a net moment or is an antiferromagnet in 124 of 135, missed measured ordered moments by 0.4 μB on average, and gave an order to 9 of 22 that really have none. Its competing phases and elements may have used any of our builds. Put on one zero, their energies agreed within 0.13 meV per atom in nine of ten, but about one magnetic run in fifty ended in another state."}, "notes": ["The moments are spins alone, and a site's is that within a sphere whose radius is about 0.4 of its atom's shortest bond.", "A label such as S1 counts that element's sites, in the structure's order."], "caution": "Some of these results are doubtful; see the notes after them.", "values": {"magnetic_order": "antiferromagnetic", "kind_of_order_is_decided_in_this_method": true, "net_moment_μB_per_formula_unit": 0.0, "site_moments_μB": {"V": [1.35, -1.35], "S1": [0.07, -0.07]}, "list_of_orders": [{"order": "the ground state's order (spins opposed in all of the V–V pairs at 3.24 Å, all at 5.95 Å and half at 6.58 Å)", "energy_meV_per_magnetic_atom": -119}, {"order": "spins opposed in all of the V–V pairs at 3.24 Å, none at 5.95 Å and half at 6.58 Å", "energy_meV_per_magnetic_atom": -66}, {"order": "spins opposed in none of the V–V pairs at 3.24 Å, all at 5.95 Å and all at 6.58 Å", "energy_meV_per_magnetic_atom": -55}, {"order": "spins opposed in none of the V–V pairs at 3.24 Å, all at 5.95 Å and none at 6.58 Å", "energy_meV_per_magnetic_atom": -54}, {"order": "parallel spins", "energy_meV_per_magnetic_atom": 0}]}, "structure": {"cell": {"a": 12.694, "b": 3.263, "c": 5.933, "beta": 116.87}, "sites": [["V", "2a", 0, 0, 0], ["P", "2d", 0, 0.5, 0.5], ["S", "4i", 0.1156, 0, 0.774], ["S", "4i", 0.3856, 0, 0.7003]], "relaxed_in": "r²SCAN+rVV10", "starting_structure": "a calculated one from the Alexandria database"}, "ground_state": {"method": "r²SCAN+rVV10", "program": "dft", "energy_above_hull_meV_per_atom": 58}, "notes_on_the_results": {"notes": ["By their coarse meshes of k-points, the list's energies can be several meV off.", "The crystal lies 58 meV per atom above another structure of this formula, one built by analogy in space group C2/m too but 13% larger in volume.", "Spins are opposed in all of the V–V pairs at 3.26 Å. The spins form alternating (1 1 −1) layers, 2.9 Å apart.", "This is the lowest state found from 12 collinear starts. The list's distances and energies, per V, are from rougher runs with fewer k-points, on the structure relaxed from parallel spins. With the two compared states relaxed and with the full k-points, this state lies 127 meV per V below parallel spins. The list leaves out further states, from −8.5 up.", "Calculated moments can open a gap as narrow as this crystal's in one that is really a metal, as r²SCAN's do in TaSe₂, though a real gap may also be wider."]}}